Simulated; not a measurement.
{"formula": "RbTiSn2Cl8", "space_group": "P-1", "property": "band gap", "method": {"name": "HSE06, without phonons or spin–orbit coupling, but for the values that name the coupling", "program": "dft", "known_error": "In our tests on 44 magnetic insulators of 3d metals, HSE06 missed the measured gap, mostly an edge of absorption, by 0.7 eV on average, and was usually too wide."}, "notes": ["The least direct gap is taken within one spin.", "Excitations within a partly filled d shell can absorb light far below this gap.", "That is with the moments along c, and is only an estimate, since a magnet's band edges may be other states in the two methods.", "Coordinates of k are in the reciprocal axes of the conventional cell.", "The remaining notes are on the crystal's structure and ground state.", "r²SCAN+U+rVV10 can choose the wrong magnetic order, or give one to a crystal that really has none.", "A U can give moments to a compound with one d electron that really has none, as it does the metal SrVO₃, and VO₂, whose ions really pair."], "caution": "The crystal's structure or ground state is in some doubt; see the notes after the results.", "values": {"band_gap_eV": 2.75, "gap_type": "indirect", "valence_top_at": "zone-boundary point k = (0.5, 0.5, 0)", "conduction_bottom_at": "zone-boundary point k = (0.5, 0, 0.5)", "least_direct_gap_eV": 2.78, "least_direct_gap_at": "zone-boundary point k = (0.5, 0, 0.5)", "band_gap_with_spin_orbit_eV": 2.75, "sizes_of_the_largest_moments_within_atomic_spheres_μB": {"Ti": 0.81}}, "structure": {"cell": {"a": 6.493, "b": 6.519, "c": 8.384, "alpha": 69.83, "beta": 86.14, "gamma": 86.1}, "sites": [["Rb", "1a", 0, 0, 0], ["Ti", "1b", 0, 0, 0.5], ["Sn", "2i", 0.48, 0.3547, 0.2689], ["Cl", "2i", 0.0814, 0.3154, 0.2322], ["Cl", "2i", 0.2009, 0.7574, 0.3927], ["Cl", "2i", 0.2996, 0.0791, 0.6275], ["Cl", "2i", 0.4645, 0.7502, 0.0057]], "relaxed_in": "r²SCAN+U+rVV10 (U = 1.4 eV on Ti)", "starting_structure": "a calculated one from the Alexandria database"}, "ground_state": {"method": "r²SCAN+U+rVV10", "program": "dft", "energy_above_hull_meV_per_atom": 29, "band_gap_eV": 1.85, "band_gap_with_spin_orbit_eV": 1.84, "magnetic_order": "ferromagnetic", "kind_of_order_is_decided_in_this_method": false}, "notes_on_the_results": {"notes": ["Both edges belong to the majority spin.", "Spin–orbit coupling doesn't change the gap in r²SCAN+U+rVV10 on this structure, and so is taken not to change HSE06's.", "The remaining notes are on the crystal's structure and ground state.", "The crystal's relaxation moved far from the starting structure.", "The magnetic order is undecided, since the lowest states are too close to rank with confidence."]}, "run_times": {"this_property": ["HSE06 single point with band energies (12 atoms, 24 k-points, bands at 4 k-points, spin-polarised): 53 s on 16 vCPUs (Intel Xeon)."]}}